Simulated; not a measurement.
{"formula": "Pd8SbAs2", "space_group": "C2/m", "property": "plasma frequency and Fermi velocity", "method": {"name": "r²SCAN", "program": "The DFT code and BoltzTraP2 26.3.1", "known_error": "In our tests on 28 metals, its plasma frequencies missed the measured ones by 13% in the median and were mostly too high, most of all in the magnets Fe and FeSn, at 1.7 and 2.6 times the measured."}, "notes": ["BoltzTraP2 interpolated the bands from 914 irreducible k-points. The sums over the Fermi surface are at 300 K, without spin–orbit coupling. The plasma frequency is Drude's, unscreened. All electrons are taken to have one mean free path λ, which isn't calculated. Correlations that make electrons heavier are left out."], "values": {"plasma_frequency_eV": 3.93, "rms_fermi_velocity_1e5_m_per_s": 5.44, "resistivity_times_mean_free_path_1e-16_ohm_m2": 18.5, "lowest_plasma_frequency_eV": 3.42, "highest_plasma_frequency_eV": 4.39, "resistivity_times_mean_free_path_along_best_axis_1e-16_ohm_m2": 16.1, "resistivity_times_mean_free_path_along_worst_axis_1e-16_ohm_m2": 22.9}, "structure": {"cell": {"a": 14.671, "b": 4.069, "c": 6.34, "beta": 112.63}, "sites": [["Pd", "4i", 0.0928, 0, 0.466], ["Pd", "4i", 0.1758, 0, 0.9544], ["Pd", "4i", 0.3118, 0, 0.7038], ["Pd", "4i", 0.4662, 0, 0.2345], ["Sb", "2a", 0, 0, 0], ["As", "4i", 0.3158, 0, 0.3196]], "relaxed_in": "r²SCAN", "starting_structure": "a calculated one from the Alexandria database"}, "ground_state": {"method": "r²SCAN", "program": "dft", "energy_above_hull_meV_per_atom": 11, "magnetic_order": "none"}, "notes_on_the_results": {"notes": ["The plasma frequency is 4.39 eV along b, 3.92 at 5° from c and 3.42 at 5° from the normal to the bc plane, with a root mean square of 3.93. On their own k-mesh, these sums have 0.32 states per eV and atom at the Fermi level.", "The resistivity times λ is 16.1 × 10⁻¹⁶ Ω m² along b, 17.6 at 8° from c and 22.9 at 8° from the normal to the bc plane, with a harmonic mean of 18.5."]}, "run_times": {"this_property": ["r²SCAN single point with band energies, 5 runs (11 atoms, 240 k-points): from 13 s (bands at 121 k-points) to 28 s (bands at 914 k-points) on 16 vCPUs (AMD EPYC), summing to 1.9 min.", "BoltzTraP2, band interpolation and Boltzmann transport, 3 runs (11 atoms, 5 bands): from 4 s (121 irreducible k-points) to 5 s (914 irreducible k-points) on 4 vCPUs (AMD EPYC), summing to 14 s.", "Together these used 31 vCPU-minutes."]}}